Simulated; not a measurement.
{"formula": "CdI2", "space_group": "P3m1", "property": "effective masses", "method": {"name": "r²SCAN+rVV10 without spin–orbit coupling or phonons, as the bare bands' conductivity masses, averaged over each edge's carriers at 300 K", "program": "The DFT code and BoltzTraP2 26.3.1", "known_error": "In our tests against HSE06 with spin–orbit coupling, r²SCAN's mean masses were 8% off for the electrons of 12 semiconductors and 13% off for the holes of nine, which were mostly too light."}, "notes": ["A carrier's mass is the harmonic mean over directions.", "The distance to the next band is the least at one k-point, among the states within 0.1 eV of the edge.", "Spin–orbit coupling on its heavy atoms can change the masses markedly.", "Coordinates of k are in the reciprocal axes of the conventional cell.", "The remaining notes are on the crystal's structure and ground state.", "The gap of a halide in r²SCAN+rVV10 is typically 25 to 35% too narrow, by our tests.", "With spin–orbit coupling a gap in r²SCAN+rVV10 is usually too narrow, so it needn't be nearer the real one than the gap without."], "caution": "Some of these results are doubtful; see the notes after them.", "structure": {"cell": {"a": 4.246, "c": 27.578}, "sites": [["Cd", "1a", 0, 0, 0], ["Cd", "1a", 0, 0, 0.25], ["Cd", "1a", 0, 0, 0.5001], ["Cd", "1b", "1/3", "2/3", 0.75], ["I", "1a", 0, 0, 0.6877], ["I", "1b", "1/3", "2/3", 0.1877], ["I", "1b", "1/3", "2/3", 0.4377], ["I", "1b", "1/3", "2/3", 0.9376], ["I", "1c", "2/3", "1/3", 0.0624], ["I", "1c", "2/3", "1/3", 0.3124], ["I", "1c", "2/3", "1/3", 0.5624], ["I", "1c", "2/3", "1/3", 0.8124]], "relaxed_in": "r²SCAN+rVV10", "starting_structure": "a calculated one from the Materials Project"}, "values": {"electron_mass_mₑ": 0.66, "electron_masses_by_direction_mₑ": {"in the ab plane": 0.47, "along c": 3.4}, "electron_density_of_states_mass_mₑ": 1.7, "effective_density_of_conduction_states_at_300_K_per_cm3": 5.7e+19, "conduction_bottom_at": "M", "distance_to_the_next_conduction_band_eV": 0.04, "hole_mass_mₑ": 1.3, "hole_masses_by_direction_mₑ": {"in the ab plane": 1.0, "along c": 3.4}, "hole_density_of_states_mass_mₑ": 5.2, "effective_density_of_valence_states_at_300_K_per_cm3": 3e+20, "valence_top_at": "near k = (0, 0.12, 0.42)", "distance_to_the_next_valence_band_eV": 0.0}, "ground_state": {"method": "r²SCAN+rVV10", "program": "dft", "energy_above_hull_meV_per_atom": 0, "magnetic_order": "none"}, "notes_on_the_results": {"notes": ["With spin–orbit coupling the valence top is at Γ, so the holes' masses may differ from these."]}, "run_times": {"this_property": ["r²SCAN+rVV10 single point with band energies, 2 runs (12 atoms, 27 k-points): 26 s (bands at 19 k-points) and 36 s (bands at 2 k-points) on 4 vCPUs (Intel Xeon).", "r²SCAN+rVV10 single point with band energies, 5 runs (12 atoms, 27 k-points): from 19 s (bands at 118 k-points) to 1.7 min (bands at 256 k-points) on 16 vCPUs, summing to 5.8 min.", "BoltzTraP2, band interpolation and Boltzmann transport (12 atoms, 22 bands, 471 irreducible k-points): 20 s on 4 vCPUs (AMD EPYC).", "Together these used 98 vCPU-minutes."]}}